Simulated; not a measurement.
{"film": "amorphous In–Ga oxide (In:Ga = 1:5)", "defect": "an oxygen vacancy", "method": "Plane-wave PAW DFT in VASP 6.6.1, with the potentials In_d, Ga_d_GW, Zn, O and H, at 450 eV, in a periodic amorphous cell of about 72 metal atoms, made self-consistent at the one k-point (¼, ¼, ¼). Each run begins with a rough one in PBEsol, which in a charged cell gives a BRMIX warning, as it starts from neutral atoms. Every run is a single point at a structure that r²SCAN relaxed in our DFT code, in a cell that a learned potential had quenched. A defect's structure is a minimum from a search about one site. It needn't be the lowest there, nor its charge the stable one. The cell has one defect for about 100 O, and a uniform background cancels any charge. Its O are matched to the perfect film's by the least movement, which also names any vacant site, and a distance from the defect is from the nearest of that site and its H. r²SCAN and LAK are meta-GGAs, and HSE06 is a screened hybrid. A shift is a core electron's binding energy, as XPS sees it, less its element's mean in the perfect cell. An initial-state shift has no hole, and is that of the depth of r²SCAN's 1s level, for the metals too. A shift with the hole comes from the cost in total energy of taking an electron from one atom's O 1s, In 3d, Ga 2p or Zn 2p shell and out of the cell, while the valence electrons relax, without spin, and the atoms and the other core electrons are held. That cost less the 1s level's depth is set against its mean over eight O, or two atoms of that metal, drawn at random from the perfect cell, and the difference is added to the initial-state shift. A defect's cell is aligned with the perfect one on the levels of the half of the atoms that lie furthest from the defect. The atoms described are any hydroxyl's O, the nearest metal to any H on metal and, where electrons are trapped, the nearby metal or pair of metals whose spheres gain most s electrons in r²SCAN. Beside an H, those must also match the metals that hold the electrons in our DFT code. If that leaves no O or no metal, the most changed one is added, which is that within 4 Å whose 1s level the defect moves most, up or down. In, Ga and Zn count as bonded to O within 2.65, 2.35 and 2.5 Å, and to H within 2.45, 2.2 and 2.25, and H to O within 1.3.", "film's_making": "The film is modelled by 8 cubic, periodic and stoichiometric cells of 180 atoms, with no surface and no hydrogen of their own. A learned potential cooled each from a melt, at 10 K/ps from 1,900 to 700 K, at no pressure. r²SCAN relaxed the cells to zero pressure, though a cube keeps a shear stress of about 1 GPa, and aged them: it put a vacancy (neutral, and +2) or a proton at each O, or a hydride beside each metal atom, relaxed, undid that and relaxed again, and kept any form that was over 0.04 eV lower with no O–O or metal–metal bond. A wider search can still find lower ones. A sputtered or ALD film isn't made so, and its structure may differ.", "known_errors": "An initial-state shift can have the wrong sign beside a defect: in our first 450 or so defects, r²SCAN's hole added 0.4 to 1.0 eV at a hydroxyl, and took 0.3 to 1.0 eV from a metal with trapped electrons, 0.2 ± 0.1 from a hydride's metal and 0.1 ± 0.2 from an O beside a vacancy. Beside a charged defect that was alone, with no free carriers, the shifts would be roughly 0.2 eV higher for each positive charge and lower for each negative one, which can be 100% of them, and that isn't added. The few drawn atoms leave the zero of the shifts with a hole unsure by about 0.04 eV, or 8% of a shift of 0.5 eV. In five defects' cells, a cutoff of 600 eV or four k-points moved r²SCAN's shifts by at most 0.01 eV, or 2% of their mean size. Between gases, such shifts were within about 5% of those of PySCF with all electrons, though each metal had only two or three gases. No larger cell was tried, and no second code has repeated a film.", "lab_check": "Against hydroxyls' measured O 1s shifts in eight crystalline hydroxides and oxyhydroxides, r²SCAN's were 14% (0.16 eV) off on average, mostly too small, which passes our bar of 25%. LAK's and HSE06's were 12% off. In amorphous InGaZnO₄, ZnGa₂O₄ and ZnAl₂O₄, seven separations of O 1s from a metal's line, less the same in that metal's own oxide, were 92% (0.23 eV) off in r²SCAN, which misses that bar, though the sources themselves scatter by 0.1 to 0.3 eV. The shifts of metal–metal bonds in GaSe and InSe had the right sign and were 33% too small, but are too few for a test. No shift at a vacancy or a hydride was checked.", "series": "XPS shifts: oxygen vacancies in amorphous In–Ga oxide (In:Ga = 1:5)", "cell": {"name": "cell 3, site 161", "atoms_with_no_defect": "In12 Ga60 O108", "side_Å": 13.06, "film's_density_g/cm³": 5.5}, "charge": "+2", "metals_about_the_vacant_site_in_the_perfect_film": "Ga3", "atoms_within_4_Å_of_the_defect_or_described_below,_by_their_numbers_in_this_cell,_xyz_in_Å": "the vacant site: 0.00 0.00 0.00; O 132: 0.32 -1.35 -0.33; Ga 46: 1.82 -0.42 -0.07; Ga 70: -0.55 -0.94 -1.87; O 81: -0.01 1.48 -1.90; O 83: 2.05 1.40 -0.22; O 80: 0.59 0.90 2.31; Ga 18: -1.11 1.67 1.90; Ga 56: 0.86 2.73 -0.83; O 157: -2.19 -0.07 -2.14; O 106: -0.42 2.94 0.74; O 112: -1.87 -1.90 1.84; O 122: -2.88 0.87 1.34; O 148: 2.97 -0.49 1.45; Ga 64: -1.73 1.80 -2.23; O 109: 0.75 -0.96 -3.24; O 168: 2.96 -1.36 -1.29; In 11: 2.64 1.65 1.78; O 91: -1.09 -2.72 -2.17; Ga 31: -0.42 -2.66 2.69; O 129: 1.39 -2.73 2.40; Ga 60: -2.81 -0.53 2.65; O 78: -1.62 0.62 3.52; O 89: -2.74 2.70 -0.96", "about_this_form": ["A wider search in r²SCAN has since found a lower form at this site and charge.", "The perfect film here is a lower form of the cell, to which the search for this defect led, though the drawn atoms are the first form's.", "The film doesn't go back once this defect is undone, so its changes include a lasting rearrangement."], "atoms": [{"line": "O 1s of atom 81", "is": "the most changed O within 4 Å", "neighbours_(and_how_many_O_each_metal_has)": "Ga at 1.78 Å (4 O), Ga at 1.86 Å (5 O)", "from_the_defect_Å": 2.41, "in_the_perfect_film": "Ga at 1.87 Å (4 O), Ga at 1.88 Å (4 O), Ga at 1.90 Å (4 O)", "moved_from_there_Å": 0.71, "initial-state_shift_in_r²SCAN_eV": -1.02, "of_which_the_change_from_the_perfect_film_eV": -1.52, "shift_with_the_hole_eV": {"r²SCAN": -1.08, "LAK": -1.08, "HSE06": -1.12}}, {"line": "Ga 2p of atom 56", "is": "the most changed metal within 4 Å", "neighbours": "O at 1.86, 1.89, 1.91, 2.03 and 2.08 Å; nearest metal Ga at 3.03 Å", "from_the_defect_Å": 2.99, "in_the_perfect_film": "O at 1.83, 1.83, 1.86 and 1.88 Å; nearest metal Ga at 2.91 Å", "moved_from_there_Å": 0.38, "initial-state_shift_in_r²SCAN_eV": -0.78, "of_which_the_change_from_the_perfect_film_eV": -0.6, "shift_with_the_hole_eV": {"r²SCAN": -0.78, "LAK": -0.78, "HSE06": -0.81}}], "other_atoms_within_4_Å": {"columns": "the atom (and its neighbours), its distance from the defect in Å, its initial-state shift in r²SCAN, and the change in that from the perfect film, in eV", "rows": ["O 132 (Ga2, was InGa2) 1.42 -0.73 -0.22", "Ga 46 (4 O, was 5 O) 1.87 -0.44 -0.57", "Ga 70 (4 O, was 5 O) 2.16 -0.43 -0.14", "O 83 (InGa2) 2.50 -0.75 -0.59", "O 80 (InGa2) 2.55 -0.76 -0.34", "Ga 18 (5 O, was 4 O) 2.76 0.05 0.07", "O 157 (Ga3) 3.06 0.52 0.60", "O 106 (InGa3, was InGa2) 3.06 -0.30 -0.38", "O 112 (InGa2) 3.24 0.07 0.32", "O 122 (Ga3) 3.29 0.16 0.14", "O 148 (InGa2) 3.34 -0.06 -0.17", "Ga 64 (4 O) 3.35 -0.44 -0.49", "O 109 (Ga3) 3.46 0.03 0.18", "O 168 (Ga3) 3.50 0.29 -0.02", "In 11 (6 O) 3.59 -0.47 -0.27", "O 91 (InGa2) 3.65 -0.72 -0.16", "Ga 31 (4 O, was 5 O) 3.81 0.23 0.07", "O 129 (Ga3) 3.89 -0.31 -0.72", "Ga 60 (4 O, was 5 O) 3.90 0.16 0.08", "O 78 (InGa3, was InGa2) 3.92 -0.20 -0.40", "O 89 (InGa2) 3.97 -0.30 -0.18"]}, "initial-state_shifts_in_r²SCAN_of_the_cell's_107_O": {"mean_change_from_the_perfect_film_of_the_15_within_4_Å_eV": -0.23, "greatest_eV": {"here": 0.7, "at_the_same_sites_in_the_perfect_film": 0.91}, "number_over_+0.8_eV": {"here": 0, "at_the_same_sites_in_the_perfect_film": 2}}, "rough_addition_to_the_shifts_beside_the_defect_if_it_were_alone,_with_no_background_or_free_carriers,_as_a_point_charge_in_the_film's_calculated_static_permittivity_eV": 0.43, "mean_seconds_for_one_hole_on_16_vCPUs,_with_the_last_two_starting_from_r²SCAN's_orbitals": {"the start in PBEsol": 190, "r²SCAN": 288, "LAK": 428, "HSE06": 2610}, "run_times": ["r²SCAN ground state, with core levels and field gradients, in VASP, 2 runs (179 to 180 atoms): 781 to 807 s each on 16 vCPUs (AMD EPYC, Intel Xeon).", "single points with a core hole in r²SCAN, then LAK, then HSE06, in VASP, 2 runs (179 atoms): 2,991 to 4,042 s each on 16 vCPUs (AMD EPYC).", "LAK ground state, with core levels and field gradients, in VASP (179 atoms): 894 s on 16 vCPUs (Intel Xeon).", "HSE06 ground state, with core levels and field gradients, in VASP (179 atoms): 3,233 s on 16 vCPUs (AMD EPYC)."]}